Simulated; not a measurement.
{"material": "amorphous ZrO₂ on SiGe₃", "family": "amorphous insulators on silicon, germanium and other cubic channels", "design": {"channel": "SiGe3", "host": "Zr", "guest": null, "share": 0.2, "nitrogen": 0}, "what": "one periodic stack of amorphous ZrO₂ and SiGe₃(001), with two interfaces", "formula": "Zr39Ge64O94Si24", "method": "A stack is periodic, with two abrupt interfaces on SiGe₃(001), and has no native oxide, interlayer, hydrogen or fixed charge. The insulator has just enough extra anions to take the electrons of the faces' cut bonds. The channel is an unstrained, ordered cell of eight atoms, and not a random alloy. The insulator was melted and quenched between the faces by the learned potential PET-MAD, with every mass set to 25 u, under restraints that keep the channel whole, its back bonds free of anions, the anions apart and the film unpolarised. Then r²SCAN relaxed it for up to about eight steps at one k-point, with the channel's inner planes held, and lined up the two sides by the potentials at their atoms. The insulator's edges are medians over 6 cells of the glass alone, which PET-MAD quenched and r²SCAN relaxed. They are from PBE0 with 1/ε∞ of exact exchange, in one snapshot of PET-MAD's zero-point and 300 K vibrations. The channel's edges are HSE06's at r²SCAN's lattice, with the valence edge raised as spin–orbit coupling raises r²SCAN's. The code is our DFT code, but for the channel's lattice and spin–orbit shift and the glass's ε∞, which are VASP's.", "check_against_measurements": {"summary": "This method failed its check, against internal photoemission from one group on 12 channels and photoemission from seven groups on silicon. Between channels, a change in the insulator's conduction edge over the channel's valence edge was 0.68 eV off (root mean square), where 0.5 was allowed and predicting no change gives 0.70. A change of insulator was 0.69 eV off for electrons, against 0.64, and 0.87 for holes, against 0.92. Without silica, both were about twice as far off as predicting no change. Against internal photoemission, the conduction edges of insulators other than silica lay 0.5 eV too low on silicon, on average, and 0.5 eV too high on germanium. Barriers for holes were 0.7 eV too high on average, and Al₂O₃'s and HfO₂'s on silicon 0.9 to 2.3 eV too high. Nine of the alloy channels weren't compared, SiGe among them. The channel's gap, which the barrier for electrons subtracts, is unchecked, as are the density, the permittivity and the bonds.", "properties": {}}, "caveats": ["The potential feels no long-range field, and it sets where the ions near the interface end up, and so the interface's dipole. Melting eight pairs again in r²SCAN moved their mean barriers by up to 0.7 eV, and the standard errors leave that out.", "A stack has a gap if r²SCAN gives it over 0.3 eV at its one k-point. The others are averaged in, and the mean is unsound if they are the majority.", "By our own rule, a cell is partly crystallised if its cations' strongest Bragg peak is over half a perfect crystal's. Glassy ones have 0.15 to 0.4 of it, and some lie between.", "The hybrid's gaps of these glasses can miss those of real films by about 2 eV either way. Silica's is 9.9 eV against a measured 8.9 (Afanas'ev and Stesmans, 2000)."], "this_stack": {"electron_barrier_ev": 1.585, "hole_barrier_ev": 3.046, "r2scan_gap_at_one_k_point_ev": 1.245}, "mean_of_all_stacks": {"electron_barrier_ev": 1.693, "hole_barrier_ev": 2.937, "percent_with_a_gap": 90.0}, "partly_crystallised": false, "strongest_bragg_peak_of_the_cations": 0.413, "mean_atom_of_the_channel_faces": {"bonds_to_insulator_anions": 2.062, "bonds_to_insulator_cations": 0.0, "bonds_along_the_face": 0.0, "share_with_under_four_bonds": 0.0}, "largest_force_left_ev_angstrom": 0.129, "quench_ps": 14.4, "structure_from_learned_potential": {"lattice_angstrom": [[11.229, 0.0, 0.0], [0.0, 11.229, 0.0], [0.0, 0.0, 30.424]], "sites_fractional": [["Ge", 0.9856, 0.9753, 0.4553], ["Ge", 0.2689, 0.2729, 0.4654], ["Ge", 0.0308, 0.5195, 0.4588], ["Ge", 0.2304, 0.7386, 0.4526], ["Ge", 0.5333, 0.0138, 0.4698], ["Ge", 0.7433, 0.2274, 0.4584], ["Ge", 0.4819, 0.4881, 0.4519], ["Ge", 0.7726, 0.7644, 0.4668], ["Ge", 0.3792, 0.1197, 0.4219], ["Ge", 0.3701, 0.6255, 0.4084], ["Ge", 0.8727, 0.1155, 0.411], ["Ge", 0.873, 0.6205, 0.4174], ["Si", 0.1332, 0.375, 0.4144], ["Si", 0.1228, 0.8749, 0.4084], ["Si", 0.6307, 0.3712, 0.4148], ["Si", 0.6318, 0.8741, 0.4192], ["Si", 0.2529, 0.0029, 0.3708], ["Si", 0.2469, 0.4966, 0.367], ["Si", 0.7451, 0.9936, 0.3688], ["Si", 0.7491, 0.4985, 0.3707], ["Ge", 0.0022, 0.2507, 0.3705], ["Ge", 0.9954, 0.7464, 0.3683], ["Ge", 0.5002, 0.2472, 0.3713], ["Ge", 0.5058, 0.756, 0.3704], ["Ge", 0.1264, 0.1236, 0.3229], ["Ge", 0.3736, 0.3764, 0.3229], ["Ge", 0.1264, 0.6236, 0.3229], ["Ge", 0.3736, 0.8764, 0.3229], ["Ge", 0.6264, 0.1236, 0.3229], ["Ge", 0.8736, 0.3764, 0.3229], ["Ge", 0.6264, 0.6236, 0.3229], ["Ge", 0.8736, 0.8764, 0.3229], ["Ge", 0.0014, 0.9986, 0.2758], ["Ge", 0.2486, 0.2514, 0.2758], ["Ge", 0.0014, 0.4986, 0.2758], ["Ge", 0.2486, 0.7514, 0.2758], ["Ge", 0.5014, 0.9986, 0.2758], ["Ge", 0.7486, 0.2514, 0.2758], ["Ge", 0.5014, 0.4986, 0.2758], ["Ge", 0.7486, 0.7514, 0.2758], ["Ge", 0.3736, 0.1236, 0.2297], ["Ge", 0.3736, 0.6236, 0.2297], ["Ge", 0.8736, 0.1236, 0.2297], ["Ge", 0.8736, 0.6236, 0.2297], ["Si", 0.1264, 0.3764, 0.2296], ["Si", 0.1264, 0.8764, 0.2296], ["Si", 0.6264, 0.3764, 0.2296], ["Si", 0.6264, 0.8764, 0.2296], ["Si", 0.2486, 0.9986, 0.1845], ["Si", 0.2486, 0.4986, 0.1845], ["Si", 0.7486, 0.9986, 0.1845], ["Si", 0.7486, 0.4986, 0.1845], ["Ge", 0.0014, 0.2514, 0.1845], ["Ge", 0.0014, 0.7514, 0.1845], ["Ge", 0.5014, 0.2514, 0.1845], ["Ge", 0.5014, 0.7514, 0.1845], ["Ge", 0.1264, 0.1236, 0.1384], ["Ge", 0.3736, 0.3764, 0.1384], ["Ge", 0.1264, 0.6236, 0.1384], ["Ge", 0.3736, 0.8764, 0.1384], ["Ge", 0.6264, 0.1236, 0.1384], ["Ge", 0.8736, 0.3764, 0.1384], ["Ge", 0.6264, 0.6236, 0.1384], ["Ge", 0.8736, 0.8764, 0.1384], ["Ge", 0.0025, 0.9991, 0.0885], ["Ge", 0.2535, 0.2487, 0.0897], ["Ge", 0.9999, 0.4967, 0.0901], ["Ge", 0.2524, 0.7542, 0.0874], ["Ge", 0.4974, 0.9985, 0.0906], ["Ge", 0.7522, 0.2566, 0.0905], ["Ge", 0.4996, 0.5027, 0.0881], ["Ge", 0.7514, 0.7524, 0.0915], ["Ge", 0.365, 0.1114, 0.0408], ["Ge", 0.3744, 0.6243, 0.0371], ["Ge", 0.8746, 0.1307, 0.0432], ["Ge", 0.8744, 0.6278, 0.0439], ["Si", 0.1319, 0.3788, 0.0446], ["Si", 0.1411, 0.8929, 0.0406], ["Si", 0.6379, 0.3889, 0.0436], ["Si", 0.6323, 0.8802, 0.0466], ["Si", 0.2109, 0.0369, 0.9766], ["Si", 0.2312, 0.5062, 0.9936], ["Si", 0.7337, 0.0193, 0.0015], ["Si", 0.7288, 0.5409, 0.9952], ["Ge", 0.0142, 0.2488, 0.9963], ["Ge", 0.0336, 0.7321, 0.0024], ["Ge", 0.5351, 0.2265, 0.0072], ["Ge", 0.5169, 0.7613, 0.9944], ["O", 0.986, 0.7724, 0.9474], ["Zr", 0.2531, 0.8082, 0.563], ["O", 0.8969, 0.1989, 0.6652], ["O", 0.5243, 0.3468, 0.6506], ["O", 0.8392, 0.733, 0.6186], ["O", 0.8034, 0.4929, 0.8657], ["O", 0.7599, 0.6966, 0.7856], ["O", 0.0221, 0.9046, 0.878], ["O", 0.5452, 0.5625, 0.5939], ["O", 0.9478, 0.4121, 0.687], ["O", 0.8968, 0.7763, 0.7018], ["O", 0.1357, 0.6295, 0.4766], ["Zr", 0.8964, 0.3655, 0.5509], ["O", 0.033, 0.6215, 0.6587], ["O", 0.2234, 0.9799, 0.5822], ["O", 0.3185, 0.7703, 0.8952], ["O", 0.6837, 0.687, 0.6896], ["Zr", 0.9928, 0.0591, 0.7147], ["O", 0.4845, 0.8639, 0.9519], ["Zr", 0.0023, 0.8226, 0.6326], ["Zr", 0.3805, 0.2761, 0.6167], ["O", 0.6336, 0.1321, 0.4818], ["O", 0.2658, 0.9733, 0.8493], ["Zr", 0.8047, 0.0292, 0.8043], ["O", 0.3272, 0.8374, 0.7696], ["O", 0.9118, 0.8943, 0.7995], ["O", 0.3692, 0.3967, 0.483], ["Zr", 0.65, 0.8027, 0.8333], ["Zr", 0.8574, 0.8699, 0.9084], ["Zr", 0.366, 0.2786, 0.9217], ["O", 0.6533, 0.2547, 0.7186], ["Zr", 0.7285, 0.8542, 0.6654], ["Zr", 0.535, 0.9586, 0.589], ["O", 0.027, 0.2307, 0.7365], ["O", 0.1772, 0.4191, 0.6677], ["Zr", 0.8105, 0.5229, 0.7962], ["O", 0.9911, 0.4626, 0.5095], ["O", 0.4753, 0.4816, 0.7216], ["O", 0.7423, 0.4848, 0.7276], ["O", 0.6581, 0.9399, 0.7844], ["O", 0.2133, 0.921, 0.943], ["Zr", 0.6492, 0.3808, 0.6048], ["O", 0.5018, 0.337, 0.5654], ["O", 0.8857, 0.9671, 0.665], ["O", 0.5196, 0.5676, 0.4997], ["O", 0.3546, 0.9506, 0.6963], ["O", 0.2164, 0.2218, 0.5156], ["Zr", 0.658, 0.5681, 0.8999], ["O", 0.7632, 0.2528, 0.5919], ["O", 0.8339, 0.108, 0.7449], ["Zr", 0.1026, 0.9859, 0.8212], ["O", 0.0313, 0.4263, 0.5986], ["O", 0.7529, 0.4766, 0.5525], ["Zr", 0.0446, 0.2769, 0.8009], ["Zr", 0.4477, 0.6866, 0.6342], ["O", 0.516, 0.9587, 0.5246], ["O", 0.1371, 0.6847, 0.7411], ["O", 0.5268, 0.7467, 0.7817], ["O", 0.6027, 0.9385, 0.6938], ["O", 0.8701, 0.3453, 0.7858], ["O", 0.9836, 0.3342, 0.9476], ["Zr", 0.9526, 0.4666, 0.9069], ["O", 0.6073, 0.7838, 0.612], ["Zr", 0.8257, 0.2962, 0.7231], ["O", 0.8856, 0.8705, 0.4785], ["Zr", 0.4945, 0.9217, 0.7472], ["O", 0.0879, 0.9442, 0.7542], ["O", 0.7523, 0.5099, 0.6326], ["O", 0.0939, 0.1215, 0.9743], ["O", 0.3352, 0.331, 0.8594], ["O", 0.1054, 0.7269, 0.5854], ["O", 0.4894, 0.8863, 0.8521], ["Zr", 0.8459, 0.5896, 0.6809], ["O", 0.1864, 0.1595, 0.8071], ["O", 0.9353, 0.5755, 0.7413], ["O", 0.4462, 0.0792, 0.7709], ["Zr", 0.4621, 0.4544, 0.8303], ["Zr", 0.2666, 0.7881, 0.7088], ["Zr", 0.386, 0.9535, 0.9052], ["Zr", 0.165, 0.5533, 0.6138], ["O", 0.2115, 0.2051, 0.6083], ["O", 0.2736, 0.4185, 0.9539], ["O", 0.5441, 0.4361, 0.8875], ["O", 0.1122, 0.112, 0.6695], ["O", 0.9675, 0.1176, 0.8246], ["O", 0.2742, 0.6484, 0.6583], ["O", 0.6376, 0.1168, 0.9848], ["Zr", 0.14, 0.7768, 0.9026], ["O", 0.0836, 0.5946, 0.8953], ["O", 0.0599, 0.0354, 0.5], ["O", 0.2842, 0.8135, 0.4996], ["O", 0.9825, 0.9699, 0.59], ["O", 0.3262, 0.5759, 0.8219], ["O", 0.1317, 0.4383, 0.7762], ["Zr", 0.1334, 0.5594, 0.8302], ["O", 0.7581, 0.7325, 0.8873], ["O", 0.1527, 0.8759, 0.664], ["O", 0.1641, 0.7497, 0.8335], ["O", 0.8384, 0.2685, 0.5006], ["Zr", 0.0575, 0.2911, 0.6455], ["O", 0.7973, 0.5055, 0.9493], ["Zr", 0.9673, 0.75, 0.7643], ["O", 0.2939, 0.4263, 0.591], ["Zr", 0.4212, 0.492, 0.5483], ["O", 0.3275, 0.641, 0.5742], ["O", 0.4373, 0.1258, 0.8792], ["O", 0.3096, 0.1128, 0.9458], ["Zr", 0.1209, 0.108, 0.5546], ["O", 0.6261, 0.6321, 0.9703], ["O", 0.1406, 0.618, 0.9801], ["Zr", 0.4862, 0.3004, 0.719], ["Zr", 0.365, 0.7593, 0.8294], ["O", 0.4322, 0.0941, 0.6086], ["O", 0.392, 0.8452, 0.6078], ["O", 0.7035, 0.9943, 0.6089], ["Zr", 0.0957, 0.5139, 0.7163], ["O", 0.618, 0.5026, 0.7984], ["O", 0.7528, 0.9564, 0.864], ["O", 0.9706, 0.6236, 0.8157], ["O", 0.359, 0.2081, 0.6803], ["Zr", 0.5875, 0.6069, 0.7401], ["Zr", 0.7176, 0.6461, 0.5792], ["Zr", 0.3659, 0.1632, 0.8205], ["O", 0.546, 0.6599, 0.8604], ["O", 0.7964, 0.9506, 0.9609], ["Zr", 0.857, 0.0909, 0.6127], ["O", 0.4502, 0.732, 0.6986], ["O", 0.4431, 0.311, 0.7867], ["Zr", 0.271, 0.0421, 0.6498], ["O", 0.0399, 0.398, 0.854], ["O", 0.7332, 0.7226, 0.5208], ["O", 0.5072, 0.2958, 0.9561], ["O", 0.985, 0.2071, 0.5813]]}, "structure_after_r2scan": {"lattice_angstrom": [[11.229, 0.0, 0.0], [0.0, 11.229, 0.0], [0.0, 0.0, 30.424]], "sites_fractional": [["Ge", 0.9812, 0.9744, 0.4554], ["Ge", 0.2663, 0.2741, 0.4663], ["Ge", 0.0282, 0.5204, 0.4601], ["Ge", 0.2265, 0.7361, 0.4536], ["Ge", 0.529, 0.0158, 0.4691], ["Ge", 0.7364, 0.2256, 0.459], ["Ge", 0.4811, 0.4892, 0.4544], ["Ge", 0.7714, 0.7682, 0.4676], ["Ge", 0.3754, 0.1211, 0.4228], ["Ge", 0.37, 0.6253, 0.41], ["Ge", 0.8702, 0.1171, 0.412], ["Ge", 0.8715, 0.6222, 0.4188], ["Si", 0.131, 0.3765, 0.4158], ["Si", 0.1209, 0.874, 0.4098], ["Si", 0.6281, 0.3723, 0.4163], ["Si", 0.6306, 0.876, 0.4201], ["Si", 0.2512, 0.0017, 0.3708], ["Si", 0.2467, 0.4964, 0.3675], ["Si", 0.7453, 0.9938, 0.3687], ["Si", 0.7485, 0.4986, 0.371], ["Ge", 0.0018, 0.2511, 0.3704], ["Ge", 0.9946, 0.7459, 0.3683], ["Ge", 0.4991, 0.2472, 0.3715], ["Ge", 0.5055, 0.7559, 0.3704], ["Ge", 0.1264, 0.1236, 0.3229], ["Ge", 0.3736, 0.3764, 0.3229], ["Ge", 0.1264, 0.6236, 0.3229], ["Ge", 0.3736, 0.8764, 0.3229], ["Ge", 0.6264, 0.1236, 0.3229], ["Ge", 0.8736, 0.3764, 0.3229], ["Ge", 0.6264, 0.6236, 0.3229], ["Ge", 0.8736, 0.8764, 0.3229], ["Ge", 0.0014, 0.9986, 0.2758], ["Ge", 0.2486, 0.2514, 0.2758], ["Ge", 0.0014, 0.4986, 0.2758], ["Ge", 0.2486, 0.7514, 0.2758], ["Ge", 0.5014, 0.9986, 0.2758], ["Ge", 0.7486, 0.2514, 0.2758], ["Ge", 0.5014, 0.4986, 0.2758], ["Ge", 0.7486, 0.7514, 0.2758], ["Ge", 0.3736, 0.1236, 0.2297], ["Ge", 0.3736, 0.6236, 0.2297], ["Ge", 0.8736, 0.1236, 0.2297], ["Ge", 0.8736, 0.6236, 0.2297], ["Si", 0.1264, 0.3764, 0.2296], ["Si", 0.1264, 0.8764, 0.2296], ["Si", 0.6264, 0.3764, 0.2296], ["Si", 0.6264, 0.8764, 0.2296], ["Si", 0.2486, 0.9986, 0.1845], ["Si", 0.2486, 0.4986, 0.1845], ["Si", 0.7486, 0.9986, 0.1845], ["Si", 0.7486, 0.4986, 0.1845], ["Ge", 0.0014, 0.2514, 0.1845], ["Ge", 0.0014, 0.7514, 0.1845], ["Ge", 0.5014, 0.2514, 0.1845], ["Ge", 0.5014, 0.7514, 0.1845], ["Ge", 0.1264, 0.1236, 0.1384], ["Ge", 0.3736, 0.3764, 0.1384], ["Ge", 0.1264, 0.6236, 0.1384], ["Ge", 0.3736, 0.8764, 0.1384], ["Ge", 0.6264, 0.1236, 0.1384], ["Ge", 0.8736, 0.3764, 0.1384], ["Ge", 0.6264, 0.6236, 0.1384], ["Ge", 0.8736, 0.8764, 0.1384], ["Ge", 0.0017, 0.9985, 0.0895], ["Ge", 0.2533, 0.2479, 0.0906], ["Ge", 0.9979, 0.4964, 0.0907], ["Ge", 0.2511, 0.7532, 0.0879], ["Ge", 0.4961, 0.9983, 0.091], ["Ge", 0.7519, 0.2551, 0.0913], ["Ge", 0.4982, 0.5027, 0.0892], ["Ge", 0.7513, 0.7506, 0.0921], ["Ge", 0.3613, 0.1094, 0.0411], ["Ge", 0.37, 0.6201, 0.0377], ["Ge", 0.8714, 0.1264, 0.0439], ["Ge", 0.8678, 0.6217, 0.0437], ["Si", 0.129, 0.3761, 0.0463], ["Si", 0.1349, 0.8874, 0.041], ["Si", 0.632, 0.384, 0.0453], ["Si", 0.6286, 0.8755, 0.0479], ["Si", 0.2071, 0.0301, 0.9809], ["Si", 0.2264, 0.5011, 0.9951], ["Si", 0.7282, 0.0144, 0.0035], ["Si", 0.7186, 0.5329, 0.9967], ["Ge", 0.0125, 0.2456, 0.9994], ["Ge", 0.0269, 0.7262, 0.004], ["Ge", 0.5294, 0.224, 0.0089], ["Ge", 0.5117, 0.7559, 0.9969], ["O", 0.9753, 0.766, 0.9495], ["Zr", 0.2423, 0.8074, 0.563], ["O", 0.888, 0.1867, 0.6654], ["O", 0.5111, 0.3485, 0.6523], ["O", 0.8242, 0.7323, 0.6197], ["O", 0.7861, 0.483, 0.8669], ["O", 0.7386, 0.6861, 0.7879], ["O", 0.0103, 0.8985, 0.8812], ["O", 0.5319, 0.5624, 0.5959], ["O", 0.9317, 0.4013, 0.6889], ["O", 0.8634, 0.7723, 0.707], ["O", 0.1332, 0.6289, 0.4801], ["Zr", 0.8855, 0.3672, 0.5511], ["O", 0.0141, 0.6154, 0.6609], ["O", 0.2045, 0.9768, 0.5843], ["O", 0.305, 0.763, 0.8972], ["O", 0.6586, 0.6801, 0.6882], ["Zr", 0.9813, 0.0429, 0.7125], ["O", 0.4742, 0.8566, 0.9544], ["Zr", 0.986, 0.8249, 0.6279], ["Zr", 0.3678, 0.2757, 0.6174], ["O", 0.6268, 0.1334, 0.4844], ["O", 0.2478, 0.9718, 0.8522], ["Zr", 0.7876, 0.017, 0.8052], ["O", 0.3075, 0.8254, 0.7713], ["O", 0.8944, 0.8801, 0.8054], ["O", 0.3641, 0.3993, 0.4848], ["Zr", 0.6329, 0.7937, 0.8364], ["Zr", 0.8429, 0.8617, 0.9093], ["Zr", 0.3625, 0.2709, 0.9221], ["O", 0.6419, 0.2457, 0.72], ["Zr", 0.7118, 0.8501, 0.6662], ["Zr", 0.5206, 0.9588, 0.5879], ["O", 0.0045, 0.2161, 0.7391], ["O", 0.1611, 0.4156, 0.6694], ["Zr", 0.7918, 0.5128, 0.7974], ["O", 0.9838, 0.4626, 0.5108], ["O", 0.4569, 0.4743, 0.7283], ["O", 0.7226, 0.4823, 0.7285], ["O", 0.6409, 0.9276, 0.7861], ["O", 0.2055, 0.914, 0.946], ["Zr", 0.6357, 0.3814, 0.6055], ["O", 0.487, 0.3376, 0.5672], ["O", 0.8709, 0.959, 0.6633], ["O", 0.5137, 0.5678, 0.5033], ["O", 0.3331, 0.9441, 0.6978], ["O", 0.2168, 0.2231, 0.5177], ["Zr", 0.6407, 0.5542, 0.9002], ["O", 0.7514, 0.2538, 0.5948], ["O", 0.8232, 0.0874, 0.7448], ["Zr", 0.0829, 0.9778, 0.8234], ["O", 0.0182, 0.4254, 0.6002], ["O", 0.7393, 0.4756, 0.5532], ["Zr", 0.0268, 0.2662, 0.8021], ["Zr", 0.4357, 0.6891, 0.636], ["O", 0.5036, 0.9602, 0.524], ["O", 0.118, 0.6758, 0.7437], ["O", 0.5079, 0.7354, 0.7845], ["O", 0.5867, 0.9324, 0.6956], ["O", 0.8505, 0.3348, 0.7867], ["O", 0.9765, 0.3312, 0.951], ["Zr", 0.9382, 0.4571, 0.9084], ["O", 0.5921, 0.7843, 0.6117], ["Zr", 0.8159, 0.2811, 0.724], ["O", 0.8842, 0.8721, 0.4822], ["Zr", 0.477, 0.9066, 0.7483], ["O", 0.0637, 0.9294, 0.7565], ["O", 0.7414, 0.5083, 0.6327], ["O", 0.0913, 0.1178, 0.9787], ["O", 0.3181, 0.3163, 0.8594], ["O", 0.0941, 0.7251, 0.5861], ["O", 0.4718, 0.8765, 0.8537], ["Zr", 0.8263, 0.5864, 0.6825], ["O", 0.1659, 0.1481, 0.8074], ["O", 0.9164, 0.5682, 0.7428], ["O", 0.4258, 0.0579, 0.7743], ["Zr", 0.4418, 0.4372, 0.8284], ["Zr", 0.2423, 0.784, 0.7107], ["Zr", 0.3725, 0.9452, 0.9078], ["Zr", 0.1491, 0.5524, 0.616], ["O", 0.1981, 0.2055, 0.6097], ["O", 0.2706, 0.4121, 0.9561], ["O", 0.5216, 0.4243, 0.8869], ["O", 0.1077, 0.1151, 0.6739], ["O", 0.9476, 0.1079, 0.8273], ["O", 0.257, 0.6508, 0.6596], ["O", 0.6308, 0.1119, 0.9884], ["Zr", 0.127, 0.7698, 0.905], ["O", 0.0666, 0.5859, 0.8971], ["O", 0.0528, 0.0405, 0.5002], ["O", 0.2775, 0.8152, 0.5007], ["O", 0.9647, 0.969, 0.5881], ["O", 0.3083, 0.5638, 0.8245], ["O", 0.1121, 0.4293, 0.7776], ["Zr", 0.114, 0.5519, 0.8313], ["O", 0.7431, 0.7229, 0.89], ["O", 0.1212, 0.8767, 0.6678], ["O", 0.1497, 0.7406, 0.8364], ["O", 0.8279, 0.2652, 0.503], ["Zr", 0.044, 0.2871, 0.6456], ["O", 0.7806, 0.4929, 0.9504], ["Zr", 0.9459, 0.7438, 0.7657], ["O", 0.2814, 0.428, 0.5938], ["Zr", 0.4063, 0.493, 0.5491], ["O", 0.3171, 0.6426, 0.5761], ["O", 0.4267, 0.1169, 0.8806], ["O", 0.305, 0.1052, 0.9484], ["Zr", 0.1139, 0.1116, 0.5541], ["O", 0.6144, 0.6234, 0.9732], ["O", 0.1357, 0.6134, 0.9819], ["Zr", 0.475, 0.2948, 0.7197], ["Zr", 0.3491, 0.747, 0.8313], ["O", 0.4163, 0.0927, 0.6088], ["O", 0.3777, 0.8474, 0.6093], ["O", 0.6858, 0.9958, 0.6101], ["Zr", 0.0757, 0.507, 0.718], ["O", 0.6027, 0.493, 0.8013], ["O", 0.7354, 0.9472, 0.866], ["O", 0.9524, 0.6152, 0.8173], ["O", 0.3486, 0.2043, 0.6809], ["Zr", 0.5721, 0.6017, 0.7421], ["Zr", 0.7032, 0.6457, 0.5786], ["Zr", 0.3461, 0.1453, 0.8226], ["O", 0.5308, 0.6538, 0.8639], ["O", 0.7882, 0.9459, 0.9622], ["Zr", 0.8404, 0.0897, 0.6115], ["O", 0.4312, 0.7298, 0.7012], ["O", 0.4304, 0.2909, 0.7872], ["Zr", 0.26, 0.0411, 0.651], ["O", 0.0218, 0.3881, 0.8554], ["O", 0.7283, 0.7245, 0.5218], ["O", 0.5032, 0.2905, 0.9572], ["O", 0.9741, 0.2063, 0.5816]]}, "definitions": "The barrier for holes is the channel's valence edge less the insulator's, and that for electrons is the insulator's conduction edge less the channel's. By our own rule, the glass's valence edge passes over one filled level for every 20 anions, which in oxides usually puts it 0.2 to 0.7 eV under the highest, and with nitrogen can put it further. Its conduction edge passes over up to as many empty levels that are spread over fewer than ten atoms.", "run_times": ["r²SCAN and HSE06 on the channel's crystal in our DFT code (8 atoms): 227 s on 16 vCPUs (AMD EPYC).", "melt, quench and vibrations of the glass with PET-MAD, 6 runs (99 atoms): 888 to 1,535 s each on 4 vCPUs (AMD EPYC, Intel Xeon).", "r²SCAN relaxation of the glass in our DFT code, 6 runs (99 atoms): 70 to 394 s each on 16 vCPUs (AMD EPYC, Intel Xeon).", "levels of the glass in our DFT code, once with HSE06 and twice with dielectric-dependent PBE0, 6 runs (99 atoms): 195 to 486 s each on 16 vCPUs (AMD EPYC, Intel Xeon).", "melt and quench of the insulator on the channel with PET-MAD, 10 runs (221 atoms): 616 to 1,174 s each on 16 vCPUs (AMD EPYC, Intel Xeon).", "r²SCAN relaxation of the stack in our DFT code, 10 runs (221 atoms): 166 to 935 s each on 16 vCPUs (AMD EPYC, Intel Xeon)."]}